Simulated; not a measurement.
{"material": "In(101) on Si₃N₄(0001) (β-silicon nitride structure)", "family": "metal films on covalent crystals", "design": {"metal": "In(101)", "substrate": "Si3N4(0001)"}, "interface": "In(101) on Si₃N₄(0001) (β-silicon nitride structure)", "metal_structure": "body-centred tetragonal", "model": "A clean film on a clean face, at 0 K. It is strained to a common cell with at least six of its atoms to a layer, and never to a smaller one or a multiple of that, even where the two lattices match, so it usually meets the face at many different sites. The work of adhesion is the work to part them, or twice the metal's surface energy if that is less. The contact angle follows from it by the Young–Dupré equation.", "method": "r²SCAN+rVV10 with PAW at 450 eV, in the DFT code. The learned potential PET-MAD searched for the face's reconstruction and the film's placing, and DFT relaxed the lowest that it found, with the ceramic's lower half held and the film's outer layers rigid. There is no dipole correction. Each material's crystal and surface energy, and an insulator's band edges, were calculated once beforehand, and aren't among this design's timed runs.", "check_against_measurements": {"summary": "This method failed its check. The work of adhesion was compared with published wetting, mostly read at second hand. Nearly all is of liquid drops, whose works were divided by 0.78, the median ratio of the liquids' measured tensions to the calculated surface energies. On 27 pairs, changes were 0.65 J/m² off, where 0.45 was allowed and predicting none gives 0.61, and the values were 0.7 J/m² too high on average, perhaps because the measured faces were oxidised. Changes of metal on one crystal were 0.44 off, against 0.70, and changes of crystal 0.92, against 0.36. The angle was not scored, and the height and the barrier are unchecked. Only six of the listed crystals were compared, and no film of Sb, Bi or a compound.", "properties": {}}, "caution": "Some of these results are doubtful; see the notes after them.", "work_of_adhesion_J_per_m2": 0.87, "work_to_part_J_per_m2": 0.87, "work_to_part_before_sides_relax_J_per_m2": 1.51, "work_to_part_by_PET_MAD_J_per_m2": 0.59, "given_back_as_sides_relax_J_per_m2": {"film": 0.25, "ceramic": 0.39}, "contact_angle_degrees": 47, "metal_surface_energy_J_per_m2": 0.52, "ceramic_surface_energy_mean_of_both_faces_J_per_m2": 3.14, "first_layer_above_highest_ceramic_atom_angstrom": 2.32, "first_layer_to_nearest_ceramic_atom": {"In–Si": {"least_angstrom": 2.61, "mean_angstrom": 3.57, "film_atoms": 16, "film_atoms_near_the_least": 3, "near_means_within_angstrom": 0.35}, "In–N": {"least_angstrom": 2.22, "mean_angstrom": 3.24, "film_atoms": 16, "film_atoms_near_the_least": 4, "near_means_within_angstrom": 0.35}}, "in_the_top_angstrom_of_a_cell_of_the_bare_face": "4 N and 3 Si", "area_angstrom2": 149.9, "film_principal_strains": [0.0187, -0.032], "angle_as_laid_between_film_shortest_in_plane_bond_and_face_shortest_repeat_degrees": 30.0, "k_mesh": [2, 2, 1], "electron_barrier_with_HSE06_edges_eV": 3.7, "ceramic_HSE06_gap_on_its_mesh_eV": 5.77, "barrier_range_over_the_middle_atoms_eV": 0.7, "barrier_definition": "The bulk's HSE06 conduction edge, lined up on the electrostatic potential at the slab's middle atoms, less the slab's r²SCAN+rVV10 Fermi level. The range is the span of those atoms' line-ups. That span is between single sites of a thin, relaxed slab, and isn't the mean's error. In 173 test designs the innermost atoms alone moved the mean by at most about 0.25 eV.", "bulk_HSE06_and_r2SCAN_edges_seconds_on_16_CPUs": 40, "structure_relaxed_by_PET_MAD": {"cell_angstrom": [[-11.393, -6.578, 0.0], [0.0, -13.155, 0.0], [0.0, 0.0, 30.111]], "elements": ["Si", "Si", "Si", "Si", "Si", "Si", "Si", "Si", "Si", "N", "N", "N", "N", "N", "N", "N", "N", "N", "N", "N", "N", "Si", "Si", "Si", "Si", "Si", "Si", "Si", "Si", "Si", "N", "N", "N", "N", "N", "N", "N", "N", "N", "N", "N", "N", "Si", "Si", "Si", "Si", "Si", "Si", "Si", "Si", "Si", "N", "N", "N", "N", "N", "N", "N", "N", "N", "N", "N", "N", "Si", "Si", "Si", "Si", "Si", "Si", "Si", "Si", "Si", "N", "N", "N", "N", "N", "N", "N", "N", "N", "N", "N", "N", "Si", "Si", "Si", "Si", "Si", "Si", "Si", "Si", "Si", "N", "N", "N", "N", "N", "N", "N", "N", "N", "N", "N", "N", "Si", "Si", "Si", "Si", "Si", "Si", "Si", "Si", "Si", "N", "N", "N", "N", "N", "N", "N", "N", "N", "N", "N", "N", "In", "In", "In", "In", "In", "In", "In", "In", "In", "In", "In", "In", "In", "In", "In", "In", "In", "In", "In", "In", "In", "In", "In", "In", "In", "In", "In", "In", "In", "In", "In", "In", "In", "In", "In", "In", "In", "In", "In", "In", "In", "In", "In", "In", "In", "In", "In", "In", "In", "In", "In", "In", "In", "In", "In", "In", "In", "In", "In", "In", "In", "In", "In", "In"], "positions_angstrom": [[-9.816, -8.215, 6.086], [-6.018, -14.793, 6.086], [-2.221, -8.215, 6.086], [-7.814, -10.27, 6.134], [-4.016, -3.692, 6.134], [-0.219, -10.27, 6.134], [-4.377, -6.742, 6.392], [-0.58, -13.32, 6.392], [-8.175, -13.32, 6.392], [-6.296, -13.084, 6.286], [-2.498, -6.506, 6.286], [-10.093, -6.506, 6.286], [-1.145, -11.684, 6.015], [-8.74, -11.684, 6.015], [-4.943, -5.106, 6.015], [-4.094, -8.399, 5.941], [-0.297, -1.821, 5.941], [-7.892, -14.976, 5.941], [-8.386, -8.887, 5.5], [-4.589, -15.465, 5.5], [-0.791, -8.887, 5.5], [-2.264, -11.698, 7.413], [-9.859, -11.698, 7.413], [-6.061, -5.12, 7.413], [-4.04, -9.364, 7.425], [-0.243, -2.787, 7.425], [-7.838, -15.942, 7.425], [-5.423, -12.026, 7.339], [-1.625, -5.448, 7.339], [-9.22, -5.448, 7.339], [-5.864, -6.826, 7.454], [-2.066, -13.404, 7.454], [-9.661, -13.404, 7.454], [-9.985, -8.926, 7.655], [-6.187, -15.503, 7.655], [-2.39, -8.926, 7.655], [-6.574, -10.672, 7.339], [-2.776, -4.094, 7.339], [-10.371, -17.249, 7.339], [-3.914, -11.117, 7.194], [-0.117, -4.54, 7.194], [-7.712, -4.54, 7.194], [-9.186, -8.096, 8.875], [-5.388, -14.674, 8.875], [-1.591, -8.096, 8.875], [-7.383, -10.484, 8.875], [-3.586, -3.907, 8.875], [-11.181, -17.062, 8.875], [-6.216, -7.729, 8.875], [-2.419, -14.307, 8.875], [-10.014, -14.307, 8.875], [-5.204, -12.951, 8.875], [-1.406, -6.374, 8.875], [-9.002, -6.374, 8.875], [-1.372, -11.186, 8.875], [-8.967, -11.186, 8.875], [-5.17, -4.609, 8.875], [-4.816, -8.75, 8.875], [-1.019, -2.173, 8.875], [-8.614, -15.328, 8.875], [-7.595, -8.77, 8.875], [-3.797, -2.192, 8.875], [0.0, -8.77, 8.875], [-2.194, -11.65, 10.29], [-9.794, -11.648, 10.289], [-5.998, -5.076, 10.279], [-3.943, -9.32, 10.314], [-0.148, -2.735, 10.324], [-7.743, -15.887, 10.317], [-5.23, -11.986, 10.345], [-1.437, -5.403, 10.342], [-9.024, -5.401, 10.337], [-6.086, -6.824, 10.378], [-2.283, -13.4, 10.384], [-9.889, -13.396, 10.379], [-9.979, -8.533, 10.379], [-6.178, -15.114, 10.378], [-2.386, -8.533, 10.379], [-6.555, -10.883, 10.318], [-2.757, -4.296, 10.324], [-10.353, -17.462, 10.314], [-3.792, -11.046, 10.266], [-0.001, -4.466, 10.276], [-7.588, -4.462, 10.266], [-9.112, -8.02, 11.82], [-5.342, -14.59, 11.836], [-1.538, -8.025, 11.832], [-7.361, -10.348, 11.774], [-3.571, -3.735, 11.763], [-11.15, -16.908, 11.768], [-5.908, -7.766, 11.844], [-2.102, -14.32, 11.864], [-9.712, -14.323, 11.855], [-5.559, -12.877, 11.772], [-1.8, -6.307, 11.766], [-9.341, -6.305, 11.76], [-1.406, -10.822, 11.536], [-9.008, -10.822, 11.538], [-5.195, -4.263, 11.528], [-4.75, -9.082, 11.842], [-0.955, -2.495, 11.858], [-8.581, -15.66, 11.83], [-7.46, -8.608, 12.05], [-3.671, -15.17, 12.063], [-11.275, -15.17, 12.058], [-1.515, -11.522, 13.092], [-9.139, -11.529, 13.092], [-5.393, -4.957, 13.07], [-3.784, -9.386, 13.372], [-11.35, -9.338, 13.378], [-7.595, -15.934, 13.351], [-7.014, -13.001, 12.852], [-3.25, -6.433, 12.826], [-10.787, -6.402, 12.834], [-5.076, -6.661, 12.92], [-1.254, -13.237, 12.945], [-8.885, -13.242, 12.95], [-10.166, -8.028, 13.259], [-6.429, -14.629, 13.229], [-2.624, -8.038, 13.268], [-7.303, -11.317, 13.271], [-3.524, -4.73, 13.29], [-11.071, -17.884, 13.258], [-2.883, -10.819, 13.805], [-10.542, -10.834, 13.769], [-6.768, -4.272, 13.751], [-13.424, -27.263, 15.78], [-14.532, -24.035, 15.632], [-15.207, -20.69, 16.499], [-14.477, -17.834, 15.972], [-11.385, -25.046, 15.509], [-12.653, -21.779, 15.538], [-11.61, -19.269, 16.814], [-11.595, -16.278, 16.603], [-7.741, -23.256, 16.52], [-9.127, -20.701, 15.822], [-7.41, -18.212, 15.742], [-9.079, -15.424, 15.469], [-16.678, -28.718, 15.497], [-16.234, -26.108, 16.863], [-17.755, -22.073, 16.897], [-20.197, -19.394, 16.81], [-14.349, -25.225, 19.061], [-15.345, -22.36, 19.235], [-15.492, -19.205, 19.265], [-15.376, -29.214, 18.347], [-11.923, -23.544, 18.062], [-12.496, -20.894, 19.309], [-12.656, -17.708, 19.335], [-12.714, -27.772, 19.172], [-9.34, -22.287, 19.141], [-9.436, -19.216, 19.152], [-9.645, -16.139, 19.113], [-10.34, -25.782, 19.354], [-17.82, -27.364, 19.218], [-17.97, -24.215, 19.158], [-18.694, -20.63, 19.336], [-18.097, -30.669, 19.287], [-16.414, -27.358, 21.912], [-16.414, -24.069, 21.912], [-16.414, -20.781, 21.912], [-16.414, -30.647, 21.912], [-13.566, -25.714, 21.912], [-13.566, -22.425, 21.912], [-13.566, -19.136, 21.912], [-13.566, -29.002, 21.912], [-10.718, -24.069, 21.912], [-10.718, -20.781, 21.912], [-10.718, -17.492, 21.912], [-10.718, -27.358, 21.912], [-19.263, -29.002, 21.912], [-19.263, -25.714, 21.912], [-19.263, -22.425, 21.912], [-19.263, -32.291, 21.912], [-14.423, -27.198, 24.611], [-14.423, -23.91, 24.611], [-14.423, -20.621, 24.611], [-14.423, -17.332, 24.611], [-11.575, -25.554, 24.611], [-11.575, -22.265, 24.611], [-11.575, -18.976, 24.611], [-11.575, -15.688, 24.611], [-8.727, -23.91, 24.611], [-8.727, -20.621, 24.611], [-8.727, -17.332, 24.611], [-8.727, -14.043, 24.611], [-17.272, -28.843, 24.611], [-17.272, -25.554, 24.611], [-17.272, -22.265, 24.611], [-17.272, -18.976, 24.611]]}, "structure_relaxed_by_DFT": {"cell_angstrom": [[-11.393, -6.578, 0.0], [0.0, -13.155, 0.0], [0.0, 0.0, 30.111]], "elements": ["Si", "Si", "Si", "Si", "Si", "Si", "Si", "Si", "Si", "N", "N", "N", "N", "N", "N", "N", "N", "N", "N", "N", "N", "Si", "Si", "Si", "Si", "Si", "Si", "Si", "Si", "Si", "N", "N", "N", "N", "N", "N", "N", "N", "N", "N", "N", "N", "Si", "Si", "Si", "Si", "Si", "Si", "Si", "Si", "Si", "N", "N", "N", "N", "N", "N", "N", "N", "N", "N", "N", "N", "Si", "Si", "Si", "Si", "Si", "Si", "Si", "Si", "Si", "N", "N", "N", "N", "N", "N", "N", "N", "N", "N", "N", "N", "Si", "Si", "Si", "Si", "Si", "Si", "Si", "Si", "Si", "N", "N", "N", "N", "N", "N", "N", "N", "N", "N", "N", "N", "Si", "Si", "Si", "Si", "Si", "Si", "Si", "Si", "Si", "N", "N", "N", "N", "N", "N", "N", "N", "N", "N", "N", "N", "In", "In", "In", "In", "In", "In", "In", "In", "In", "In", "In", "In", "In", "In", "In", "In", "In", "In", "In", "In", "In", "In", "In", "In", "In", "In", "In", "In", "In", "In", "In", "In", "In", "In", "In", "In", "In", "In", "In", "In", "In", "In", "In", "In", "In", "In", "In", "In", "In", "In", "In", "In", "In", "In", "In", "In", "In", "In", "In", "In", "In", "In", "In", "In"], "positions_angstrom": [[-9.816, -8.215, 6.086], [-6.018, -14.793, 6.086], [-2.221, -8.215, 6.086], [-7.814, -10.27, 6.134], [-4.016, -3.692, 6.134], [-0.219, -10.27, 6.134], [-4.377, -6.742, 6.392], [-0.58, -13.32, 6.392], [-8.175, -13.32, 6.392], [-6.296, -13.084, 6.286], [-2.498, -6.506, 6.286], [-10.093, -6.506, 6.286], [-1.145, -11.684, 6.015], [-8.74, -11.684, 6.015], [-4.943, -5.106, 6.015], [-4.094, -8.399, 5.941], [-0.297, -1.821, 5.941], [-7.892, -14.976, 5.941], [-8.386, -8.887, 5.5], [-4.589, -15.465, 5.5], [-0.791, -8.887, 5.5], [-2.264, -11.698, 7.413], [-9.859, -11.698, 7.413], [-6.061, -5.12, 7.413], [-4.04, -9.364, 7.425], [-0.243, -2.787, 7.425], [-7.838, -15.942, 7.425], [-5.423, -12.026, 7.339], [-1.625, -5.448, 7.339], [-9.22, -5.448, 7.339], [-5.864, -6.826, 7.454], [-2.066, -13.404, 7.454], [-9.661, -13.404, 7.454], [-9.985, -8.926, 7.655], [-6.187, -15.503, 7.655], [-2.39, -8.926, 7.655], [-6.574, -10.672, 7.339], [-2.776, -4.094, 7.339], [-10.371, -17.249, 7.339], [-3.914, -11.117, 7.194], [-0.117, -4.54, 7.194], [-7.712, -4.54, 7.194], [-9.186, -8.096, 8.875], [-5.388, -14.674, 8.875], [-1.591, -8.096, 8.875], [-7.383, -10.484, 8.875], [-3.586, -3.907, 8.875], [-11.181, -17.062, 8.875], [-6.216, -7.729, 8.875], [-2.419, -14.307, 8.875], [-10.014, -14.307, 8.875], [-5.204, -12.951, 8.875], [-1.406, -6.374, 8.875], [-9.002, -6.374, 8.875], [-1.372, -11.186, 8.875], [-8.967, -11.186, 8.875], [-5.17, -4.609, 8.875], [-4.816, -8.75, 8.875], [-1.019, -2.173, 8.875], [-8.614, -15.328, 8.875], [-7.595, -8.77, 8.875], [-3.797, -2.192, 8.875], [0.0, -8.77, 8.875], [-2.192, -11.644, 10.297], [-9.792, -11.64, 10.295], [-5.995, -5.069, 10.286], [-3.946, -9.316, 10.319], [-0.152, -2.73, 10.329], [-7.746, -15.885, 10.318], [-5.228, -11.983, 10.35], [-1.433, -5.401, 10.346], [-9.023, -5.4, 10.342], [-6.094, -6.819, 10.375], [-2.292, -13.396, 10.38], [-9.897, -13.39, 10.373], [-9.984, -8.535, 10.37], [-6.183, -15.117, 10.369], [-2.39, -8.534, 10.369], [-6.556, -10.887, 10.315], [-2.756, -4.3, 10.318], [-10.352, -17.464, 10.31], [-3.792, -11.045, 10.262], [0.001, -4.463, 10.269], [-7.588, -4.462, 10.26], [-9.118, -8.032, 11.82], [-5.346, -14.604, 11.836], [-1.541, -8.037, 11.829], [-7.353, -10.344, 11.779], [-3.562, -3.738, 11.766], [-11.142, -16.905, 11.771], [-5.906, -7.764, 11.851], [-2.103, -14.321, 11.87], [-9.712, -14.324, 11.855], [-5.553, -12.888, 11.765], [-1.779, -6.313, 11.76], [-9.337, -6.315, 11.753], [-1.401, -10.812, 11.536], [-9.004, -10.811, 11.539], [-5.191, -4.253, 11.528], [-4.759, -9.082, 11.84], [-0.96, -2.494, 11.858], [-8.585, -15.658, 11.824], [-7.459, -8.605, 12.044], [-3.67, -15.17, 12.053], [-11.271, -15.169, 12.045], [-1.512, -11.52, 13.092], [-9.137, -11.53, 13.088], [-5.383, -4.958, 13.07], [-3.797, -9.384, 13.397], [-11.367, -9.349, 13.408], [-7.616, -15.944, 13.371], [-7.011, -13.009, 12.846], [-3.234, -6.437, 12.82], [-10.784, -6.411, 12.831], [-5.067, -6.659, 12.916], [-1.247, -13.231, 12.933], [-8.875, -13.238, 12.93], [-10.178, -8.044, 13.242], [-6.443, -14.639, 13.212], [-2.628, -8.051, 13.24], [-7.294, -11.324, 13.266], [-3.508, -4.733, 13.279], [-11.062, -17.888, 13.248], [-2.875, -10.821, 13.813], [-10.538, -10.852, 13.777], [-6.767, -4.285, 13.744], [-13.478, -27.26, 15.871], [-14.622, -24.023, 15.669], [-15.193, -20.729, 16.424], [-14.57, -17.87, 15.974], [-11.382, -25.093, 15.516], [-12.601, -21.891, 15.623], [-11.643, -19.291, 16.78], [-11.615, -16.31, 16.618], [-7.713, -23.343, 16.417], [-9.136, -20.759, 15.867], [-7.466, -18.255, 15.716], [-9.061, -15.542, 15.53], [-16.642, -28.727, 15.55], [-16.322, -26.104, 16.919], [-17.694, -22.196, 16.897], [-20.157, -19.488, 16.792], [-14.316, -25.254, 18.994], [-15.33, -22.415, 19.178], [-15.537, -19.252, 19.206], [-15.444, -29.231, 18.421], [-11.978, -23.576, 18.072], [-12.498, -20.882, 19.256], [-12.745, -17.711, 19.269], [-12.726, -27.77, 19.154], [-9.391, -22.35, 19.077], [-9.464, -19.227, 19.1], [-9.708, -16.105, 19.176], [-10.341, -25.791, 19.286], [-17.932, -27.419, 19.18], [-18.075, -24.213, 19.179], [-18.628, -20.666, 19.299], [-18.14, -30.753, 19.22], [-16.409, -27.343, 21.858], [-16.409, -24.054, 21.858], [-16.409, -20.766, 21.858], [-16.409, -30.632, 21.858], [-13.561, -25.699, 21.858], [-13.561, -22.41, 21.858], [-13.561, -19.121, 21.858], [-13.561, -28.988, 21.858], [-10.713, -24.054, 21.858], [-10.713, -20.766, 21.858], [-10.713, -17.477, 21.858], [-10.713, -27.343, 21.858], [-19.258, -28.988, 21.858], [-19.258, -25.699, 21.858], [-19.258, -22.41, 21.858], [-19.258, -32.276, 21.858], [-14.418, -27.184, 24.557], [-14.418, -23.895, 24.557], [-14.418, -20.606, 24.557], [-14.418, -17.317, 24.557], [-11.57, -25.539, 24.557], [-11.57, -22.25, 24.557], [-11.57, -18.962, 24.557], [-11.57, -15.673, 24.557], [-8.722, -23.895, 24.557], [-8.722, -20.606, 24.557], [-8.722, -17.317, 24.557], [-8.722, -14.028, 24.557], [-17.266, -28.828, 24.557], [-17.266, -25.539, 24.557], [-17.266, -22.25, 24.557], [-17.266, -18.962, 24.557]]}, "notes_on_the_results": {"warnings": ["The first layer's atoms have moved sideways against one another by 1.1 Å in rms, so that layer has turned or rearranged under the rest of the film, and the results are for that structure. In PET-MAD this placing takes 0.59 J/m² to part, against a median of 0.57 for all 16.", "Relaxed from where they part, the two sides would give 0.93 J/m². The work to part is less, since a side lies lower when it's relaxed as it was first made."]}, "run_times": ["search of a film's placings with PET-MAD (190 atoms): 263 s on 16 vCPUs (AMD EPYC).", "r²SCAN+rVV10 relaxation of a slab, 5 runs (64 to 190 atoms): 40 to 618 s each on 16 vCPUs (AMD EPYC, Intel Xeon).", "r²SCAN+rVV10 levels of a slab (190 atoms): 110 s on 16 vCPUs (AMD EPYC)."]}